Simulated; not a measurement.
{"formula": "Ti2GaSb3", "space_group": "P-4m2", "property": "Bader charges", "method": {"name": "r²SCAN, with Bader's analysis of the density", "program": "our DFT code", "known_error": "In our tests on over 100 crystals, our DFT code's and VASP's mean charges of an element differed by 0.01 e in the median, and by about 0.3 e at most, in perchlorates, where our DFT code's match a calculation with all the electrons."}, "notes": ["Sites are numbered by element in the order of the structure's list, and are given only where an element's atoms differ by 0.05 e or more.", "A Bader charge is not an oxidation state: in a salt it's usually smaller, and in an alloy it also counts how the atoms share the space.", "Our own script averages the atoms' charges, and gives any maximum of the density on a bond between two like atoms of a non-metal or metalloid to those atoms.", "Electrons between the atoms, as in an electride, count as an atom's unless the density has a maximum there.", "The values leave out spin–orbit coupling."], "values": {"mean_charges_e": {"Ti": 1.26, "Ga": -0.27, "Sb": -0.75}, "charges_of_unlike_sites_e": {"Sb1": -0.69, "Sb2": -0.78}, "mean_basin_volumes_Å3": {"Ti": 11.6, "Ga": 17.7, "Sb": 26.9}}, "structure": {"cell": {"a": 3.819, "c": 8.346}, "sites": [["Ti", "2g", 0, 0.5, 0.2587], ["Ga", "1a", 0, 0, 0], ["Sb", "1b", 0.5, 0.5, 0], ["Sb", "2g", 0, 0.5, 0.6169]], "relaxed_in": "r²SCAN", "starting_structure": "a calculated one, made by putting other elements into a structure from the Materials Project or the Crystallography Open Database and relaxing it with the learned potential PET-OMat"}, "ground_state": {"method": "r²SCAN", "program": "our DFT code", "energy_above_hull_meV_per_atom": 40, "magnetic_order": "none"}, "run_times": {"this_property": ["Our DFT code, r²SCAN single point with Bader charges (6 atoms, 726 k-points): 19 s on 4 vCPUs (AMD EPYC)."]}}